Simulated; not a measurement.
{"formula": "SmMnSi2", "space_group": "Cmcm", "property": "surface energy and work function", "of": {"face": "(0 1 0)", "termination": "Si, with Sm at 1.14 Å beneath it as cut"}, "method": {"name": "r²SCAN on a slab", "program": "our DFT code", "known_error": "In our r²SCAN tests on four faces of Fe and Ni, work functions were 0.25 to 1.0 eV too low, and Fe's mean surface energy matched measurement; other magnets' are untested."}, "notes": ["The slab was started in the crystal's magnetic order, and no other was tried at the face.", "The surface stress is rough: in our test on one face of a metal, it went from 0.8 to 1.9 N/m with the mesh and the thickness.", "The moments are sizes, for each element's outermost atoms, however deep those lie. Each is within a sphere whose radius is about 0.4 of its atom's shortest bond, so a change in that bond at the face changes the value by that alone.", "The cut breaks 24.3 Sm–Si (3.11 to 3.13 Å) and 12.2 Si–Si (2.35 Å) bonds per nm², for the two new faces together.", "The slab is bare and stoichiometric. A learned potential (PET-OMat) chose its cut and starting positions, from which r²SCAN relaxed it. A reconstruction may have been missed, and no other thickness was tried.", "The remaining notes are on the crystal's structure and ground state.", "Sm is calculated as trivalent, with its 4f electrons held in the core, so their moment and levels are left out. Its PAW file is pslibrary's, regenerated with an added f projector that was set by agreement with VASP.", "r²SCAN can give a metal moments that are too large, or that the real one lacks, and can choose the wrong order."], "caution": "The crystal's structure or ground state is in some doubt; see the notes after the results.", "values": {"surface_energy_J_per_m2": 1.47, "work_function_eV": 4.77, "tensile_surface_stress_averaged_over_directions_N_per_m": 1.3, "outer_atoms_move_out_from_slab_middle_A": {"Si": 0.04}, "moment_within_spheres_of_topmost_atoms_μB": {"Mn": 3.31}, "their_moment_within_spheres_in_the_crystal_μB": {"Mn": 3.1}}, "structure": {"cell": {"a": 4.088, "b": 17.447, "c": 4.026}, "sites": [["Sm", "4c", 0, 0.1002, 0.25], ["Mn", "4c", 0, 0.7504, 0.25], ["Si", "4c", 0, 0.3278, 0.25], ["Si", "4c", 0, 0.4652, 0.25]], "relaxed_in": "r²SCAN", "starting_structure": "a calculated one from the Materials Project", "slab": {"atoms": 32, "thickness_A": 17.4, "surface_cell": {"a": 4.03, "b": 8.18, "gamma": 90.0}}}, "ground_state": {"method": "r²SCAN", "program": "our DFT code", "energy_above_hull_meV_per_atom": 0, "magnetic_order_without_4f_moments": "antiferromagnetic"}, "notes_on_the_results": {"notes": ["The remaining notes are on the crystal's structure and ground state.", "In its magnetic order, a distortion shifts atoms by up to 0.03 Å, which is averaged out in the structure that is given."]}, "run_times": {"this_property": ["The learned potential PET-OMat, first guess at the structure, which DFT may not use (16 atoms): 6 s on 4 vCPUs (AMD EPYC).", "The learned potential PET-OMat, screening and relaxations of candidate slabs, 4 runs: from 28 s to 2.4 min (both of those: at most 96 atoms, 1 face) on 16 vCPUs, summing to 5.6 min.", "Our DFT code, r²SCAN relaxation in a fixed cell, 2 runs (32 atoms, spin-polarised, cell with vacuum): 2.2 min (45 k-points, 4 steps) and 5.5 min (27 k-points, 5 steps) on 16 vCPUs (AMD EPYC).", "Our DFT code, r²SCAN single point, 4 runs (spin-polarised): from 41 s (16 atoms, 784 k-points) to 4.2 min (32 atoms, 98 k-points, cell with vacuum) on 16 vCPUs, summing to 8.8 min.", "Our DFT code, r²SCAN relaxation in a fixed cell, with its SCF unconverged, 2 runs (96 atoms, 18 k-points, spin-polarised, cell with vacuum, 3 steps): 47 min each on 32 vCPUs (AMD EPYC).", "Our DFT code, r²SCAN relaxation in a fixed cell, out of memory (96 atoms, 18 k-points, spin-polarised, cell with vacuum): 3 s on 32 vCPUs (Intel Xeon).", "Together these used 56 vCPU-hours.", "These runs were for 3 cuts of its faces together."]}}